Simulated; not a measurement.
{"formula": "Ca4RuGa", "space_group": "C2/c", "property": "electric field gradients and quadrupole couplings", "method": {"name": "r²SCAN", "program": "dft", "known_error": "In our tests on 74 crystals, 83 quadrupole couplings of various elements lay typically 10% from the measured ones, and within 25% four times in five, though small ones can be far off."}, "notes": ["The gradients are for atoms at rest. Vzz is the tensor's principal value of largest size. A coupling is the size of eQVzz/h, for the isotope's tabulated quadrupole moment Q (Stone, IAEA, INDC(NDS)-0833, 2021). A site's number counts its element's sites in the structure's order."], "caution": "Some of these results are doubtful; see the notes after them.", "structure": {"cell": {"a": 9.111, "b": 14.05, "c": 5.363, "beta": 108.05}, "sites": [["Ca", "8f", 0.1203, 0.1751, 0.0655], ["Ca", "8f", 0.195, 0.4287, 0.3503], ["Ru", "4e", 0, 0.0015, 0.25], ["Ga", "4e", 0, 0.6351, 0.25]], "relaxed_in": "r²SCAN", "starting_structure": "a calculated one from the Alexandria database"}, "values": {"sites": {"Ca1": {"Vzz_1e21_V_per_m2": 3.46, "asymmetry": 0.79, "isotope": "43Ca", "quadrupole_coupling_size_MHz": 3.41, "highest_NQR_line_MHz": 0.683}, "Ca2": {"Vzz_1e21_V_per_m2": -2.32, "asymmetry": 0.66, "isotope": "43Ca", "quadrupole_coupling_size_MHz": 2.29, "highest_NQR_line_MHz": 0.468}, "Ru": {"Vzz_1e21_V_per_m2": 4.95, "asymmetry": 0.45, "isotope": "101Ru", "quadrupole_coupling_size_MHz": 55.1, "highest_NQR_line_MHz": 15.9}, "Ga": {"Vzz_1e21_V_per_m2": -4.32, "asymmetry": 0.35, "Vzz_axis": "at 59° to its shortest bond (to Ca)", "isotope": "69Ga", "quadrupole_coupling_size_MHz": 17.9, "highest_NQR_line_MHz": 9.11}}}, "ground_state": {"method": "r²SCAN", "program": "dft", "energy_above_hull_meV_per_atom": 74, "magnetic_order": "none"}, "notes_on_the_results": {"notes": ["By Löwdin's projections, Ga's p orbital along the axis of Vzz holds 1.05 electrons, and the two across it 0.97 each on average. These counts move charge from anions to cations, so they compare only between sites with like neighbours, and to about 0.03 electron. In our tests an imbalance of under 0.2 electron followed the gradient poorly.", "At Ca1, Ca2 and Ru, a coarser mesh of k-points may change the gradient by up to a quarter, or by 0.04 × 10²¹ V/m² where it is small."]}, "run_times": {"this_property": ["r²SCAN single point with electric field gradients, 2 runs (12 atoms): 25 s (324 k-points) and 30 s (576 k-points) on 16 vCPUs (Intel Xeon).", "r²SCAN single point (12 atoms, 324 k-points): 26 s on 16 vCPUs (Intel Xeon).", "Together these used 22 vCPU-minutes."]}}